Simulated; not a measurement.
{"formula": "CaFeNiAs2", "space_group": "I-4m2", "property": "core-level shift in X-ray photoemission", "of": {"line": "As 3d", "reference": "arsenic, in space group 166"}, "method": {"name": "r²SCAN without spin–orbit coupling, with a core electron lifted to the Fermi level on one atom in a supercell of 60 atoms, and the valence electrons relaxed (ΔSCF). Our own script subtracts the reference crystal's result", "program": "VASP 6.6.1", "known_error": "Our only tests on magnets were ten lines of Fe, Co, Ni, NiO, Co₃Sn₂S₂, CuBi₂O₄ and VN (to which r²SCAN gives moments), of which divalent Cu's lay 1.5 eV below the measured one, and the others from 0.7 below to 0.4 above, while in ionic oxides without moments most lines were about 1 eV too high."}, "notes": ["A positive shift is a higher binding energy than the reference's. The initial-state part is from the level's depth in the ground state, and the screening part is positive where the hole is screened less well than in the reference. Satellites, vibrations and surfaces are left out.", "The level's depth is from the crystal's own cell, and the screening part from two runs of the supercell with the same settings, with the hole and without. There the hole's atom is a species of its own, and the others may have softer PAW files.", "The reference was calculated at its measured structure.", "The remaining notes are on the crystal's structure and ground state.", "r²SCAN puts the magnetic metals Cr, Fe and Co too low in energy beside many of their compounds, so one that has been made can seem unstable, most of all where that element is among its competing phases.", "r²SCAN can give a metal moments that are too large, or that the real one lacks, and can choose the wrong order."], "caution": "Some of these results are doubtful; see the notes after them.", "structure": {"cell": {"a": 3.988, "c": 10.929}, "sites": [["Ca", "2a", 0, 0, 0], ["Fe", "2c", 0, 0.5, 0.25], ["Ni", "2d", 0, 0.5, 0.75], ["As", "4e", 0, 0, 0.3647]], "relaxed_in": "r²SCAN", "starting_structure": "a calculated one from the Open Quantum Materials Database"}, "values": {"binding_energy_from_the_fermi_level_eV": 40.61, "binding_energy_shift_eV": -1.09, "initial_state_part_eV": -0.92, "screening_part_eV": -0.18, "counted_from": "the Fermi level", "reference_counted_from": "the Fermi level"}, "ground_state": {"method": "r²SCAN", "program": "our DFT code", "energy_above_hull_meV_per_atom": 12, "magnetic_order": "antiferromagnetic"}, "notes_on_the_results": {"notes": ["The spins were started in the crystal's antiferromagnetic order. The reference, arsenic, is calculated with no moments allowed, so any shift includes what the moments themselves do.", "In the supercell of the reference, arsenic, the hole raises the Fermi level by 0.2 eV, so these energies may all be too low by up to that much."]}, "run_times": {"this_property": ["VASP, r²SCAN ground state with its core levels, 2 runs: 33 s (2 atoms, 5,488 k-points) and 9.5 min (10 atoms, 560 k-points, spin-polarised) on 16 vCPUs (AMD EPYC).", "VASP, r²SCAN ΔSCF core-level binding energy from a ground state and a core-hole run, 2 runs: 2.6 min (32 atoms, 28 k-points) and 42 min (60 atoms, 3×3×3 k-mesh, spin-polarised) on 16 vCPUs (AMD EPYC).", "Together these used 15 vCPU-hours.", "Its runs, timed or not, include those on its reference."]}}